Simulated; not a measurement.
{"material": "amorphous Sn₄₀Ga₃₃Zn₂₇ oxide", "family": "amorphous oxide semiconductors", "design": {"base": "Sn", "second": "Zn", "second_percent": 27, "third": "Ga", "third_percent": 33, "fourth": null, "fourth_percent": 0}, "nominal_atomic_percent": {"Ga": 12.87, "O": 61.01, "Sn": 15.59, "Zn": 10.53}, "method": "One cell of this glass, which learned potentials quenched from the melt and DFT then relaxed. One cell's values scatter about the glass's. Springs kept the hot anions from pairing. So fast a quench leaves more disorder than a real glass has, and the composition may really crystallise or unmix. VASP then calculated the cells in r²SCAN+rVV10 at one k-point, without spin. A cell counts as relaxed if no force is over 0.15 eV/Å. A learned potential proposes how the ions follow a strain or a field, and directions in which it slides are pinned. That can leave one cell's modulus a fifth too high. The moduli are Voigt's averages, an upper bound. Neighbours are counted within 1.32 times the cation's usual distance to its three nearest anions, and their means are over the cations. The mean bond length averages each kind of bond's median. The formation energy is from the elements' crystals and molecules, whose runs had their own cutoff and k-meshes, with no correction. The electrons' responses are plain r²SCAN's. ε∞ is from our DFT code, by perturbation theory on a 3×3×3 mesh, with the cells as VASP had relaxed them. The ions' part of κ is VASP's, with Born charges from a finite field at one k-point. The spectrum is VASP's, of independent electrons on a 3×3×3 mesh, with the empty bands raised by HSE06's shift. Tauc's line is fitted where α is 30,000 to 200,000 per cm, and no gap is given where it ends well below the cells' lowest transitions. The index is at 633 nm, from our DFT code's ε∞, with that spectrum's dispersion.", "check_against_measurements": {"summary": "Against measurements on dense films and bulk glasses of oxides and oxynitrides, this method's mean error, and its root-mean-square error in a change, were: density 1% low and 5% (45 cases); Young's modulus 18% low and 21% (29 cases); index 1% high and 3% (34 cases); dielectric constant κ 3% low and 37% (76 cases); Tauc gap 13% low and 23% (31 cases, and 1 with no value). Over amorphous materials of all sorts, they were 1% high and 2% for 50 bond lengths, and 1% high and 13% for 53 coordination numbers. No formation energy or thermal conductivity was compared. Those cases had ε∞ from VASP's finite field at one k-point, so the index and κ with our DFT code's ε∞ haven't been compared with measurements.", "properties": {"density": {"bar": "met", "least_change_taken_as_resolved": "12%"}, "Young's modulus": {"bar": "missed, with an error in a change of 21% (23% among films), against a bar of 11% and 64% for predicting no change", "least_change_taken_as_resolved": "26%"}, "refractive index": {"bar": "missed, with an error in a change of 4.1% among films, against a bar of 3.5% and 19% for predicting no change", "least_change_taken_as_resolved": "7%"}, "dielectric constant κ": {"bar": "missed, with an error in a change of 37% (45% among films), against a bar of 15% and 90% for predicting no change", "least_change_taken_as_resolved": "57%"}, "mean bond length": {"bar": "missed, with an error in a change of 2.7% among films, against a bar of 2% and 22% for predicting no change", "least_change_taken_as_resolved": "4%"}, "mean coordination number": {"bar": "missed, with an error in a change of 13% (15% among films), against a bar of 10% and 69% for predicting no change", "least_change_taken_as_resolved": "17%"}}}, "atoms_in_the_cell": {"Ga": 14, "O": 63, "Sn": 16, "Zn": 10}, "density_g_per_cm3": 5.884, "youngs_modulus_gpa": 120.483, "mean_coordination": 5.05, "mean_bond_length_angstrom": 1.994, "formation_energy_ev_per_atom": -1.802, "static_dielectric_constant": 12.504, "refractive_index": 2.043, "bulk_modulus_gpa": 107.533, "shear_modulus_gpa": 45.872, "electronic_dielectric_constant": 3.993, "hse06_gap_between_levels_at_gamma_ev": 2.589, "failures": [], "structure_from_the_learned_potential": {"cubic_cell_side_angstrom": 10.887, "positions_angstrom": {"Ga": [[0.667, 8.283, 5.852], [3.891, 5.873, 2.18], [4.096, 10.46, 1.439], [2.131, 4.931, 8.531], [8.836, 9.391, 7.882], [1.684, 10.477, 3.427], [1.414, 8.817, 0.391], [3.186, 7.969, 7.668], [2.615, 2.495, 2.793], [0.982, 6.529, 3.499], [6.002, 9.035, 6.218], [1.367, 4.67, 1.193], [7.348, 10.681, 1.44], [8.465, 8.129, 10.803]], "O": [[0.812, 6.097, 8.014], [3.252, 8.884, 1.029], [7.009, 7.784, 5.314], [10.475, 8.138, 0.318], [7.811, 2.582, 9.746], [9.951, 1.815, 4.256], [5.641, 10.714, 5.582], [7.302, 0.089, 10.398], [10.19, 1.319, 0.409], [10.315, 7.497, 2.928], [1.772, 7.399, 10.1], [1.034, 2.766, 1.644], [7.073, 2.175, 4.608], [4.353, 2.006, 3.737], [5.6, 2.841, 0.923], [2.233, 4.413, 10.291], [8.267, 0.184, 6.59], [5.061, 5.35, 5.803], [6.459, 5.307, 8.95], [0.836, 10.195, 1.821], [5.723, 0.798, 8.298], [2.888, 0.457, 6.998], [2.418, 3.774, 4.52], [4.848, 2.485, 6.476], [3.466, 6.166, 8.119], [9.52, 5.149, 8.569], [0.217, 4.962, 2.942], [4.326, 8.277, 6.225], [8.251, 6.306, 0.444], [5.706, 0.088, 2.223], [7.908, 1.435, 2.003], [3.415, 9.941, 3.653], [10.392, 6.812, 5.405], [9.734, 9.017, 6.314], [7.883, 2.91, 6.912], [1.463, 10.272, 10.112], [7.947, 5.157, 5.456], [7.919, 6.646, 3.168], [4.816, 6.845, 3.416], [0.256, 1.034, 6.604], [5.684, 4.243, 3.46], [10.665, 5.292, 0.378], [6.935, 9.13, 7.832], [1.81, 1.65, 9.217], [9.14, 7.893, 9.031], [8.882, 9.789, 3.868], [9.995, 10.619, 8.697], [1.554, 8.875, 7.389], [1.954, 7.365, 4.803], [4.18, 8.638, 9.045], [0.573, 9.812, 4.714], [4.703, 0.137, 10.553], [10.458, 3.874, 5.821], [2.906, 1.028, 1.527], [3.238, 4.097, 1.938], [8.348, 9.234, 1.369], [8.686, 3.875, 2.768], [6.562, 8.249, 10.506], [1.847, 1.33, 4.151], [4.649, 5.952, 0.46], [4.628, 3.033, 9.335], [2.136, 6.433, 1.988], [2.3, 3.473, 7.252]], "Sn": [[9.788, 0.047, 5.287], [4.367, 3.688, 4.949], [1.119, 10.808, 8.157], [1.079, 2.62, 5.609], [7.935, 4.095, 8.488], [5.798, 9.728, 9.405], [6.184, 2.199, 2.749], [6.637, 1.332, 6.48], [5.999, 1.744, 10.188], [6.43, 5.975, 4.375], [8.713, 3.425, 4.829], [3.528, 2.004, 8.055], [9.38, 5.678, 2.014], [1.271, 1.129, 0.301], [8.898, 7.87, 4.513], [10.744, 6.673, 9.735]], "Zn": [[4.062, 4.011, 0.077], [3.674, 7.463, 10.56], [5.179, 5.575, 7.655], [10.049, 9.324, 2.179], [10.263, 5.518, 6.807], [6.431, 6.269, 10.702], [9.73, 2.285, 2.075], [9.055, 0.982, 9.831], [3.841, 0.354, 5.088], [3.683, 8.129, 4.352]]}}, "structure_relaxed_by_dft": {"cubic_cell_side_angstrom": 10.859, "positions_angstrom": {"Ga": [[0.659, 8.248, 5.847], [3.867, 5.884, 2.171], [4.083, 10.417, 1.489], [2.113, 4.915, 8.498], [8.802, 9.364, 7.857], [1.681, 10.453, 3.421], [1.424, 8.775, 0.392], [3.16, 7.936, 7.645], [2.607, 2.498, 2.795], [0.961, 6.501, 3.522], [5.98, 9.02, 6.2], [1.357, 4.662, 1.197], [7.342, 10.644, 1.462], [8.425, 8.094, 10.763]], "O": [[0.817, 6.111, 7.948], [3.257, 8.833, 1.034], [6.995, 7.776, 5.291], [10.445, 8.127, 0.296], [7.802, 2.567, 9.74], [9.941, 1.815, 4.237], [5.632, 10.7, 5.557], [7.287, 0.066, 10.375], [10.169, 1.295, 0.399], [10.287, 7.485, 2.899], [1.771, 7.358, 10.06], [1.012, 2.752, 1.657], [7.065, 2.171, 4.602], [4.346, 2.008, 3.735], [5.593, 2.848, 0.93], [2.205, 4.387, 10.261], [8.249, 0.191, 6.579], [5.041, 5.358, 5.783], [6.462, 5.295, 8.932], [0.843, 10.176, 1.807], [5.686, 0.802, 8.281], [2.889, 0.45, 6.977], [2.404, 3.784, 4.502], [4.844, 2.504, 6.469], [3.471, 6.144, 8.12], [9.53, 5.118, 8.563], [0.199, 4.928, 2.947], [4.304, 8.265, 6.205], [8.219, 6.265, 0.433], [5.702, 0.1, 2.248], [7.901, 1.443, 1.985], [3.424, 9.922, 3.607], [10.362, 6.78, 5.348], [9.695, 8.979, 6.282], [7.856, 2.916, 6.906], [1.485, 10.238, 10.085], [7.936, 5.154, 5.444], [7.893, 6.63, 3.147], [4.817, 6.845, 3.398], [0.256, 1.031, 6.594], [5.684, 4.237, 3.452], [10.629, 5.283, 0.374], [6.905, 9.119, 7.82], [1.819, 1.651, 9.198], [9.106, 7.855, 8.987], [8.854, 9.797, 3.837], [9.98, 10.578, 8.67], [1.534, 8.857, 7.382], [1.966, 7.331, 4.817], [4.136, 8.654, 9.014], [0.575, 9.781, 4.705], [4.689, 0.143, 10.557], [10.427, 3.859, 5.822], [2.905, 1.034, 1.532], [3.219, 4.097, 1.93], [8.301, 9.165, 1.389], [8.646, 3.865, 2.755], [6.517, 8.21, 10.476], [1.854, 1.325, 4.166], [4.624, 5.924, 0.452], [4.635, 3.036, 9.315], [2.104, 6.434, 1.987], [2.298, 3.45, 7.226]], "Sn": [[9.764, 0.055, 5.272], [4.352, 3.694, 4.937], [1.126, 10.779, 8.139], [1.083, 2.619, 5.608], [7.935, 4.079, 8.492], [5.765, 9.704, 9.395], [6.181, 2.205, 2.748], [6.62, 1.339, 6.47], [5.99, 1.736, 10.184], [6.416, 5.971, 4.363], [8.699, 3.424, 4.808], [3.543, 1.987, 8.042], [9.35, 5.66, 2.006], [1.276, 1.122, 0.303], [8.873, 7.875, 4.472], [10.716, 6.65, 9.694]], "Zn": [[4.043, 3.989, 0.076], [3.676, 7.434, 10.503], [5.181, 5.553, 7.639], [10.027, 9.313, 2.135], [10.21, 5.518, 6.775], [6.4, 6.234, 10.69], [9.732, 2.278, 2.067], [9.031, 0.959, 9.802], [3.836, 0.366, 5.061], [3.675, 8.112, 4.337]]}}, "run_times": ["r²SCAN response to a field in our DFT code, 4 runs (100 to 103 atoms): 27 to 31 s each on one H100."]}